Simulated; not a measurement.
{"formula": "TiRu4Ga3", "space_group": "I4/mmm", "property": "Bader charges", "method": {"name": "r²SCAN, with Bader's analysis of the density", "program": "our DFT code", "known_error": "In our tests on over 100 crystals, our DFT code's and VASP's mean charges of an element differed by 0.01 e in the median, and by about 0.3 e at most, in perchlorates, where our DFT code's match a calculation with all the electrons."}, "notes": ["Sites are numbered by element in the order of the structure's list, and are given only where an element's atoms differ by 0.05 e or more.", "A Bader charge is not an oxidation state: in a salt it's usually smaller, and in an alloy it also counts how the atoms share the space.", "Our own script averages the atoms' charges, and gives any maximum of the density on a bond between two like atoms of a non-metal or metalloid to those atoms.", "Electrons between the atoms, as in an electride, count as an atom's unless the density has a maximum there."], "values": {"mean_charges_e": {"Ti": 1.49, "Ru": -0.71, "Ga": 0.44}, "charges_of_unlike_sites_e": {"Ga1": 0.38, "Ga2": 0.48}, "mean_basin_volumes_Å3": {"Ti": 8.8, "Ru": 16.7, "Ga": 11.2}}, "structure": {"cell": {"a": 4.271, "c": 11.99}, "sites": [["Ti", "2a", 0, 0, 0], ["Ru", "8g", 0, 0.5, 0.1283], ["Ga", "2b", 0, 0, 0.5], ["Ga", "4e", 0, 0, 0.249]], "relaxed_in": "r²SCAN", "starting_structure": "a calculated one from the Alexandria database"}, "ground_state": {"method": "r²SCAN", "program": "our DFT code", "energy_above_hull_meV_per_atom": 0, "magnetic_order": "none"}, "run_times": {"this_property": ["Our DFT code, r²SCAN single point with Bader charges (8 atoms, 864 k-points): 23 s on 4 vCPUs (AMD EPYC)."]}}